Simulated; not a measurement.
{"formula": "RuGa2", "space_group": "Fddd", "property": "band gap under pressure", "method": {"name": "r²SCAN, from cells of slightly less and more volume with the shape and atoms relaxed, at 0 K", "program": "dft", "known_error": "In our tests of r²SCAN on nine mostly stiff crystals without moments, the gap's dE/d ln V was on average 1.0 eV from the measured one and its dE/dP 7 meV per GPa, though a soft crystal's error per GPa can be many times that."}, "notes": ["The remaining notes are on the crystal's structure and ground state.", "In an intermetallic compound, boride, carbide or silicide of a transition metal, the gap in r²SCAN can be too wide as well as too narrow."], "caution": "Some of these results are doubtful; see the notes after them.", "values": {"gap_slope_with_pressure_meV_per_GPa": 2.4, "gap_slope_with_log_volume_eV": -0.42, "least_direct_gap_slope_with_log_volume_eV": -1.91, "hydrostatic_bulk_modulus_GPa": 176}, "structure": {"origin_choice": 2, "cell": {"a": 4.726, "b": 8.186, "c": 8.682}, "sites": [["Ru", "8a", 0.125, 0.125, 0.125], ["Ga", "16f", 0.125, 0.4556, 0.125]], "relaxed_in": "r²SCAN", "starting_structure": "a calculated one from the Materials Project"}, "ground_state": {"method": "r²SCAN", "program": "dft", "energy_above_hull_meV_per_atom": 0, "band_gap_eV": 0.27, "magnetic_order": "none"}, "notes_on_the_results": {"notes": ["With 1% less and more volume (steps of 0.01 in ln V), and the shape and atoms relaxed, the pressure changes by +1.81 and −1.72 GPa, which is a bulk modulus of 176 GPa. Each 1% of volume changes a by 0.35%, b by 0.45% and c by 0.20%.", "The r²SCAN gap changes by +4 meV when squeezed and by −5 meV when stretched, so dE/d ln V is −0.42 eV and dE/dP is 2.4 meV per GPa.", "The least direct gap changes by +19 meV when squeezed and by −19 meV when stretched, so its dE/d ln V is −1.91 eV and its dE/dP is 10.9 meV per GPa.", "A slope of under 1 eV in the volume is within the method's error, so even its sign is unsure."]}, "run_times": {"this_property": ["r²SCAN relaxation in a fixed cell, 6 runs (6 atoms, 8×8×8 k-mesh): from 8 s (1 step) to 13 s (3 steps) on 4 vCPUs (AMD EPYC), summing to 60 s.", "r²SCAN single point with band energies, 3 runs (6 atoms, 256 k-points): from 12 s (bands at 261 k-points) to 13 s (bands at 243 k-points) on 4 vCPUs (AMD EPYC), summing to 38 s.", "Together these used 6.5 vCPU-minutes."]}}